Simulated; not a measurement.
{"subject": "InAlP₂ with Se on 6.25% of the P sites (1.4×10²¹ cm⁻³)", "series": ["Dopants on 6.25% of the P sites of InAlP₂ (1.4×10²¹ cm⁻³)", "Se on P in InAlP₂"], "host": {"name": "InAlP₂", "space_group": "P-4m2", "conventional_vectors_ang": {"a": [0.0, -4.016, 0.0], "b": [4.016, 0.0, 0.0], "c": [0.0, 0.0, 5.694]}, "about": "Its lattice was relaxed beforehand in our DFT code, with r²SCAN. It's an ordered model of an alloy whose real crystals are usually disordered.", "conduction_edge_at": "M", "valence_edge_at": "Γ"}, "cell": {"about": "One neutral dopant in a periodic cell with the undoped lattice, so the dopants form an ordered array, all of them substitutional, with no pairs, clusters or compensating defects. It doesn't show whether so much can be dissolved, or how much of it would be active in a real sample. In particular, one neutral dopant can't form a negative DX centre by taking another's electron.", "formula": "In8Al8P15Se", "nearest_dopants_apart_ang": 9.8, "vectors_ang": [[0.0, 8.033, 5.694], [8.033, 0.0, -5.694], [0.0, 8.033, -5.694]]}, "structure": {"method": "r²SCAN in VASP 6.6.1 (our patched build), on a k-mesh of 3×3×3, through Γ, with our own optimiser. PBEsol first relaxed 6 starts with no symmetry in a cell of 64 atoms: the dopant on its site, with its neighbours moved out or in, with a bond broken in either of two ways, and shaken. r²SCAN then relaxed the lowest few there, each with the symmetry that it nearly had, and the best once more with no symmetry and a bond stretched. The lowest, and up to three others that might be lower at this concentration, were then relaxed in this cell. A form with less symmetry is taken only if it's lower by about 0.03 eV. In r²SCAN, a dopant whose valence differs from the replaced atom's began with a moment, and unless one is given lost it, or was lower without it. A hybrid's own relaxation, which wasn't run, might trap a carrier that this leaves free.", "site": "P site, beside 2 Al and 2 In", "point_group": "mm2", "keeps_the_site's_symmetry": true, "dopant's_move_ang": 0.0, "bonds_ang": ["Al 2.526", "Al 2.526", "In 2.734", "In 2.734"], "the_replaced_atom's_bonds_ang": ["Al 2.389", "Al 2.389", "In 2.538", "In 2.538"], "atoms_near_the_dopant_ang": ["Se 0.000 0.000 0.000", "Al -2.118 0.000 1.377", "Al 2.118 0.000 1.377", "In 0.000 -2.166 -1.669", "In 0.000 2.166 -1.669", "P 2.004 -2.015 2.596", "P -2.004 2.015 2.596", "P 2.004 2.015 2.596", "P -2.004 -2.015 2.596", "P 0.000 4.023 0.026", "P 0.000 -4.023 0.026", "P 4.030 0.000 -0.003", "P -4.030 0.000 -0.003"]}, "lattice_strain": {"method": "r²SCAN in VASP 6.6.1 (our patched build): the doped cell's stress, less the undoped cell's and corrected for the plane waves' cutoff and the forces left on its atoms, over the host's stiffness. This is the strain that would free the cell, to first order, averaged over the dopant's orientations. It includes the free carriers' own effect. The bands below are at the undoped lattice, and the gap's further change is the undoped host's under this strain, in r²SCAN.", "known_error": "Against measured lattices, for 17 dopants in Si, Ge, diamond, GaAs, GaSb and two oxides, the median error in the strain over the dopants' density was 0.25 Å³, or 9%, with every sign right, which passed our check. In those oxides, Nb's in SrTiO₃ was 1% too large, and Sn's in In₂O₃ 37% too small. It has no layered host. ", "mean_linear_strain_percent": 0.245, "by_axis_percent": {"across c": -0.019, "along c": 0.775}, "linear_strain_over_the_dopants'_density_ang3": 1.8, "gap's_further_change_eV": -0.014}, "bands": {"method": "Each method is a self-consistent run in VASP 6.6.1 (our patched build) on the structure above, with a Gaussian smearing of 0.08 eV and no spin–orbit coupling. Our own script unfolds its orbitals by projecting them on the host's Bloch states. A doped cell's band edge is where most of the weight of the host's edge state has gone, so the dopant's own states may lie in the gap beyond it. Where the dopant splits degenerate states, an edge or valley is the mean of those that fold onto one k-point of the cell. Changes are from the same cell with no dopant, and an edge's own shift is against the mean potential at the cores of the host's atoms beyond the dopant's neighbours. A share on an atom is that of the weight within all the atoms' spheres. Carriers count as free where over half of their orbital (or 35%, if that gives a whole number of them) lies on the host's few states nearest the edge, or nearly all on its nearest dozen, and the edge itself holds some. Two filled orbitals that share one such state evenly count as one. The plane waves reach 330 eV, with the PAW files Al_GW, In_d_GW, P_GW and Se_GW. The undoped host's Fermi surface for that many carriers comes from fine k-meshes of its primitive cell, in the same method, at 0 K, and gives the rigid bands' values. The unfolded band's shift and slope at 4 pairs of k-points then give the values with the dopant, and those with the same carriers in a uniform background in its place. Those points lie away from the array's Bragg planes, on HSE06's surface for the nearest of 0.5, 1, 2 or 3 carriers in the cell. An ordered array also slows an orbital just by mixing in the host's states that it folds nearby, as a random alloy wouldn't. So the slope is divided by that which the same mixture of up to 14 of the nearest would have in the rigid bands. The Fermi level and the edges keep the array's repulsion between those states, except among nearly level ones, whose mean is taken. The optical mass is ne²/ε₀ωp², with ωp unscreened, so a measured plasma edge lies lower by about √ε∞. It has no enhancement by phonons. None of these functionals has the carriers' dynamical screening, which narrows a real doped crystal's gap, and only the hybrid has part of their exchange.", "known_error": "The masses missed our check against measured plasma energies: for 10 pairs of host and dopant, HSE06's median error was 32%, and the meta-GGAs' 19 to 34%. In HSE06, Mo in In₂O₃ got no mass, and counts as a miss. P in Ge was within 1%, Sn in In₂O₃ about 10% too light, C in GaAs 45% too heavy, and Nb in SrTiO₃ 65% too light. Two labs' masses for Al in ZnO themselves differ by a factor of 1.8. The rise of the absorption edge, or of the Fermi level over the valence edge, missed our check: for 10 donors in oxides and GaN, HSE06's was always above the measured one, by a median of 0.24 eV, or 82%, and the meta-GGAs' by 0.23 to 0.29 eV. It had the right order in 39 of the 41 pairs of one lab's samples that differ by over 0.05 eV. The gap's narrowing by carriers missed our check: for Si in β-Ga₂O₃ and Zn in GaAs, HSE06 gave only about 12% of that inferred from measurements, and the meta-GGAs about 5%. In our tests on F in ZnO and Al in Si, a cutoff of 620 eV with finer grids moved the meta-GGAs' change of gap, Fermi level and mass by at most 1%. For Al in 54 atoms of Si, a finer k-mesh moved HSE06's by 3%, 1% and under 1%. The array's shape matters. For 147 dopants in two shapes of cell, scaled to one concentration, r²SCAN's change of gap differed by a median of 0.012 eV (28% of it), and for one in ten by over 0.04 eV, or more than its own size. Between two shapes of cell, for 120 donors and acceptors in r²SCAN, the dopant's effect on the Fermi level differed by a median of 0.006 eV (2% of its depth), and for one in ten by over 0.04 eV (9%). Its effect on the mass differed by under 4% of the mass for nine in ten. ", "HSE06, a screened hybrid": {"k_mesh": "2×2×2, shifted off Γ", "spin": "It was run without spin.", "outcome": "Each dopant gives 1 free electron to the host's conduction band, or 1.4×10²¹ cm⁻³.", "undoped_gap_eV": 2.266, "gap_change_eV": -0.026, "conduction_edge": {"shift_eV": -0.13, "weight_kept_percent": 93, "on_the_dopant_percent": 3.5, "split_between": [{"shift_eV": -0.319, "weight_percent": 43}, {"shift_eV": 0.033, "weight_percent": 51}]}, "valence_edge": {"shift_eV": -0.104, "weight_kept_percent": 97, "on_the_dopant_percent": 2.9}, "next_valleys": [{"band": "conduction", "at": "0.21 of the way from Γ to Z", "from_the_edge_when_undoped_eV": 0.135, "change_eV": -0.004}, {"band": "conduction", "at": "R", "from_the_edge_when_undoped_eV": 0.323, "change_eV": -0.002}], "free_electrons": {"with_the_dopant": {"fermi_level_above_the_conduction_edge_eV": 0.421, "fermi_level_above_the_valence_edge_eV": 2.661, "optical_mass_in_electron_masses": 0.415, "unscreened_plasma_energy_eV": 2.13}, "undoped_in_a_uniform_background": {"gap_change_eV": -0.07, "fermi_level_above_the_conduction_edge_eV": 0.437, "optical_mass_in_electron_masses": 0.428, "unscreened_plasma_energy_eV": 2.09}, "undoped_with_rigid_bands": {"fermi_level_above_the_conduction_edge_eV": 0.415, "optical_mass_in_electron_masses": 0.436, "optical_mass_by_axis": {"across c": 0.485, "along c": 0.362}, "unscreened_plasma_energy_eV": 2.08, "states_at_the_fermi_level_per_eV_cm3": 6.9e+21}}, "band_at_the_fermi_surface": {"slope_over_the_undoped_band's": 1.05, "at_each_pair_of_k_points": [1.07, 1.0], "with_only_the_seven_nearest_put_down_to_the_array": 1.04, "with_the_array's_own_slowing": 1.03, "weight_kept_percent": 92, "on_the_dopant_percent": 3.7, "mostly_in_its_shell": "s", "on_the_replaced_atom_when_undoped_percent": 2.2}}, "r²SCAN, a meta-GGA": {"k_mesh": "6×6×6, shifted off Γ", "spin": "It was run without spin.", "outcome": "Each dopant gives 1 free electron to the host's conduction band, or 1.4×10²¹ cm⁻³.", "undoped_gap_eV": 1.919, "gap_change_eV": 0.019, "conduction_edge": {"shift_eV": -0.084, "weight_kept_percent": 93, "on_the_dopant_percent": 3.4, "split_between": [{"shift_eV": -0.247, "weight_percent": 43}, {"shift_eV": 0.058, "weight_percent": 50}]}, "valence_edge": {"shift_eV": -0.103, "weight_kept_percent": 97, "on_the_dopant_percent": 2.9}, "next_valleys": [{"band": "conduction", "at": "0.21 of the way from Γ to Z", "from_the_edge_when_undoped_eV": 0.133, "change_eV": -0.011}, {"band": "conduction", "at": "R", "from_the_edge_when_undoped_eV": 0.264, "change_eV": -0.039}], "free_electrons": {"with_the_dopant": {"fermi_level_above_the_conduction_edge_eV": 0.374, "fermi_level_above_the_valence_edge_eV": 2.312, "optical_mass_in_electron_masses": 0.437, "unscreened_plasma_energy_eV": 2.07}, "undoped_in_a_uniform_background": {"gap_change_eV": -0.021, "fermi_level_above_the_conduction_edge_eV": 0.383, "optical_mass_in_electron_masses": 0.443, "unscreened_plasma_energy_eV": 2.06}, "undoped_with_rigid_bands": {"fermi_level_above_the_conduction_edge_eV": 0.377, "optical_mass_in_electron_masses": 0.443, "optical_mass_by_axis": {"across c": 0.495, "along c": 0.366}, "unscreened_plasma_energy_eV": 2.06, "states_at_the_fermi_level_per_eV_cm3": 7.2e+21}, "rigid_bands'_change_with_spin_orbit_coupling": {"fermi_level's_depth_eV": 0.023, "optical_mass_percent": 1}}, "band_at_the_fermi_surface": {"slope_over_the_undoped_band's": 1.01, "at_each_pair_of_k_points": [1.04, 1.05, 1.05, 0.95], "with_only_the_seven_nearest_put_down_to_the_array": 1.01, "with_the_array's_own_slowing": 1.0, "weight_kept_percent": 94, "on_the_dopant_percent": 3.2, "mostly_in_its_shell": "s", "on_the_replaced_atom_when_undoped_percent": 2.1}}, "TASK, a meta-GGA made for band gaps": {"k_mesh": "6×6×6, shifted off Γ", "spin": "It was run without spin.", "outcome": "Each dopant gives 1 free electron to the host's conduction band, or 1.4×10²¹ cm⁻³.", "undoped_gap_eV": 2.309, "gap_change_eV": 0.013, "conduction_edge": {"shift_eV": -0.097, "weight_kept_percent": 99, "on_the_dopant_percent": 2.3}, "valence_edge": {"shift_eV": -0.11, "weight_kept_percent": 97, "on_the_dopant_percent": 2.8}, "next_valleys": [{"band": "conduction", "at": "0.21 of the way from Γ to Z", "from_the_edge_when_undoped_eV": 0.373, "change_eV": -0.022}, {"band": "conduction", "at": "R", "from_the_edge_when_undoped_eV": 0.367, "change_eV": -0.04}], "free_electrons": {"with_the_dopant": {"fermi_level_above_the_conduction_edge_eV": 0.527, "fermi_level_above_the_valence_edge_eV": 2.849, "optical_mass_in_electron_masses": 0.472, "unscreened_plasma_energy_eV": 1.99}, "undoped_in_a_uniform_background": {"gap_change_eV": -0.033, "fermi_level_above_the_conduction_edge_eV": 0.531, "optical_mass_in_electron_masses": 0.454, "unscreened_plasma_energy_eV": 2.03}, "undoped_with_rigid_bands": {"fermi_level_above_the_conduction_edge_eV": 0.54, "optical_mass_in_electron_masses": 0.454, "optical_mass_by_axis": {"across c": 0.503, "along c": 0.38}, "unscreened_plasma_energy_eV": 2.03, "states_at_the_fermi_level_per_eV_cm3": 6.9e+21}}, "band_at_the_fermi_surface": {"slope_over_the_undoped_band's": 0.96, "with_only_the_seven_nearest_put_down_to_the_array": 0.96, "with_the_array's_own_slowing": 0.92, "weight_kept_percent": 95, "on_the_dopant_percent": 3.4, "mostly_in_its_shell": "s", "on_the_replaced_atom_when_undoped_percent": 2.4}, "notes": ["This method puts another state lowest at the conduction edge's k-point than the others do, so its edge and its change of gap are that state's."]}, "LAK, a meta-GGA made for gaps and bonding": {"k_mesh": "6×6×6, shifted off Γ", "spin": "It was run without spin.", "outcome": "Each dopant gives 1 free electron to the host's conduction band, or 1.4×10²¹ cm⁻³.", "undoped_gap_eV": 2.322, "gap_change_eV": 0.024, "conduction_edge": {"shift_eV": -0.079, "weight_kept_percent": 92, "on_the_dopant_percent": 3.5, "split_between": [{"shift_eV": -0.245, "weight_percent": 42}, {"shift_eV": 0.061, "weight_percent": 50}]}, "valence_edge": {"shift_eV": -0.103, "weight_kept_percent": 97, "on_the_dopant_percent": 2.7}, "next_valleys": [{"band": "conduction", "at": "0.21 of the way from Γ to Z", "from_the_edge_when_undoped_eV": 0.137, "change_eV": 0.006}, {"band": "conduction", "at": "R", "from_the_edge_when_undoped_eV": 0.324, "change_eV": -0.055}], "free_electrons": {"with_the_dopant": {"fermi_level_above_the_conduction_edge_eV": 0.353, "fermi_level_above_the_valence_edge_eV": 2.698, "optical_mass_in_electron_masses": 0.479, "unscreened_plasma_energy_eV": 1.98}, "undoped_in_a_uniform_background": {"gap_change_eV": 0.0, "fermi_level_above_the_conduction_edge_eV": 0.355, "optical_mass_in_electron_masses": 0.487, "unscreened_plasma_energy_eV": 1.96}, "undoped_with_rigid_bands": {"fermi_level_above_the_conduction_edge_eV": 0.358, "optical_mass_in_electron_masses": 0.486, "optical_mass_by_axis": {"across c": 0.54, "along c": 0.406}, "unscreened_plasma_energy_eV": 1.96, "states_at_the_fermi_level_per_eV_cm3": 7.4e+21}}, "band_at_the_fermi_surface": {"slope_over_the_undoped_band's": 1.02, "at_each_pair_of_k_points": [1.03, 1.05, 1.05, 0.96], "with_only_the_seven_nearest_put_down_to_the_array": 1.01, "with_the_array's_own_slowing": 1.0, "weight_kept_percent": 94, "on_the_dopant_percent": 3.4, "mostly_in_its_shell": "s", "on_the_replaced_atom_when_undoped_percent": 2.2}}}, "run_times": ["PBEsol relaxation of a doped cell in VASP, 6 runs (64 atoms): 300 to 531 s each on 8 vCPUs (Intel Xeon).", "r²SCAN relaxation of a doped cell in VASP, 2 runs (64 atoms): 1,331 to 2,368 s each on 32 vCPUs (AMD EPYC).", "r²SCAN relaxation of a doped cell in VASP (32 atoms): 644 s on 8 vCPUs (Intel Xeon).", "r²SCAN bands of the doped cell in VASP (32 atoms): 1,054 s on 16 vCPUs (AMD EPYC).", "r²SCAN stress of the doped cell in VASP (32 atoms): 1,103 s on 16 vCPUs (AMD EPYC).", "r²SCAN stress of the undoped cell in VASP (32 atoms): 727 s on 16 vCPUs (Intel Xeon).", "r²SCAN bands of the undoped cell in VASP (32 atoms): 463 s on 16 vCPUs (AMD EPYC).", "r²SCAN bands of the undoped cell with carriers in a uniform background in VASP (32 atoms): 638 s on 16 vCPUs (Intel Xeon).", "TASK bands of the doped cell in VASP (32 atoms): 1,460 s on 16 vCPUs (AMD EPYC).", "TASK bands of the undoped cell in VASP (32 atoms): 834 s on 16 vCPUs (Intel Xeon).", "TASK bands of the undoped cell with carriers in a uniform background in VASP (32 atoms): 419 s on 16 vCPUs (AMD EPYC).", "LAK bands of the doped cell in VASP (32 atoms): 929 s on 16 vCPUs (AMD EPYC).", "LAK bands of the undoped cell in VASP (32 atoms): 888 s on 16 vCPUs (Intel Xeon).", "LAK bands of the undoped cell with carriers in a uniform background in VASP (32 atoms): 705 s on 16 vCPUs (Intel Xeon).", "HSE06 bands of the doped cell in VASP (32 atoms): 1,015 s on 32 vCPUs (AMD EPYC).", "HSE06 bands of the undoped cell in VASP (32 atoms): 987 s on 32 vCPUs (AMD EPYC).", "HSE06 bands of the undoped cell with carriers in a uniform background in VASP (32 atoms): 1,443 s on 32 vCPUs (AMD EPYC)."]}